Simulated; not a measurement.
{"fragment": "OH", "formula": "HO", "covered_by": "Cl*, 10 in the cell, or 8.9 a nm²", "face": "Mo(110)", "about": "Part of a network of reactions for the thermal atomic layer deposition of Mo on itself. The slab was cut from the crystal at rev-vdW-DF2's lattice (a = 3.149 Å), and is 6.7 Å thick, with its lowest 50% of atoms held. In rev-vdW-DF2's tests of this slab with Cl, CO and an adatom, a finer k-mesh than the energies' moved an energy of adsorption by up to 0.03 eV (1.5%), a wider cell (where the site was the same) by 0.02 eV (0.8%), and more held layers by 0.02 eV (0.9%), where the percentages are of those energies' mean size. ", "method": "Plane-wave PAW DFT in our DFT code. rev-vdW-DF2 made the structures and vibrations, from starts that learned potentials proposed, and r²SCAN+rVV10, optB88-vdW and RPBE are single points on those structures. optB88-vdW is close kin to rev-vdW-DF2, so their agreement shows little. RPBE has no dispersion, so it binds large fragments too weakly, to the slab and to each other. A star marks what is adsorbed. Energies are electronic, with no zero-point energy unless they say so. PET-MAD ran with D3 dispersion. The slab is Mo64, with its lowest 32 atoms held, in a cell of 1.12 nm² by 22.5 Å, with a dipole correction. Its k-mesh is 2×2 shifted for structures and 3×3 for energies, which are extrapolated from a Gaussian smearing of 0.2 eV. Each energy had a search for lower electronic states. rev-vdW-DF2's also tested for a magnet, and the other methods have spin only where it found one. In a bond or a structure the slab's atoms are marked (s) and the layer's (l), and z is from the slab's highest atom under the layer alone. Atoms count as bonded within 1.22 times the sum of their covalent radii plus 0.1 Å, and hollows of different stacking aren't told apart. Wavenumbers are with the slab held still, so by the reduced mass the stretch of a bond to one of its atoms is too low, by up to about half where that atom is much the lighter. The layer is held still too, so the stretch of a heavy atom's bond to one of its light atoms can be several times too low. The layer's copies are spectators, and whatever the equation names is added to them. Every structure has that same count, which stay whole on the slab but are arranged anew, and its energy is taken against the layer alone, as its own search arranged it, which needn't be the lowest way. What is added can squeeze the spectators into the rest of a small cell, which can cost more than on a wide face at this coverage. Only a metal atom that is added, bare or in a complex, may bond to spectators, and not if one of its ligands is their like. Any other bond to one counts as another species, and so as another step. Whether such a layer would form, or last at a process's temperature, isn't tested here.", "the_layer_alone_in_rev-vdW-DF2": {"copies_by_their_bonds": {"Cl to 3 Mo": 10}}, "known_errors": ["Against 9 binding energies of H, O and small molecules on Ru, Rh and Ir, derived from measurements, the mean absolute error was 0.33 eV (29% of the mean size) in rev-vdW-DF2, 0.49 (43%) in r²SCAN+rVV10, 0.33 (29%) in optB88-vdW and 0.29 (25%) in RPBE. In rev-vdW-DF2, all of them were too strong. RPBE's error is mostly that of NH₃ and two alkanes, which it binds too weakly or not at all. In rev-vdW-DF2, 7 differences between them of over 0.2 eV (0.61 on average) were 25% off, and 100% had the right sign. So rev-vdW-DF2 missed our pass mark (0.2 eV and 25%, with differences under 50% off and 85% right in sign). Trends between faces are barely tested. No measured case had a halogen, a precursor or a large ligand, or was on Mo or a compound.", "That check is of clean faces. Among spectators only two values were checked, water's binding among O on Ru and CO's barrier to burning among O on Rh (with 0.44 of a layer, against the measured 0.5), and the mean absolute error was 0.18 eV (20% of the mean size) in rev-vdW-DF2, 0.33 (37%) in r²SCAN+rVV10, 0.18 (21%) in optB88-vdW and 0.27 (30%) in RPBE. These are too few for a pass.", "A lower arrangement may exist. A fragment that is no step's reactant has seldom had such a start.", "Of 161 random states and tops on covered faces, a search twice as long from another seed found one lower by over 0.1 eV for 29 (18%), by 1.12 eV at most, and only a higher one for 25. It found one for 1 of the 2 that had none.", "In 14 random cases with no spin in the narrower cells, VASP's r²SCAN+rVV10 gave the saddles' heights over their two ends within 0.008 eV of this program's on average (1.0% of their mean size), and 0.04 eV at worst."], "search": "The learned potential PET-MAD relaxed 72 starts, and then 32 changes to the lowest. Another learned potential relaxed the lowest again. DFT relaxed 6 of the proposed structures.", "reaction": "H2O(g) → OH* + 0.5 H2(g)", "its_energy_eV": {"covered": {"rev-vdW-DF2": -0.68, "r²SCAN+rVV10": -0.86, "optB88-vdW": -0.74, "RPBE": 0.04, "range": "0.90 eV, 155% of their mean size (0.18 eV without RPBE)", "signs": "differ, but only by RPBE's"}, "clean": {"rev-vdW-DF2": -1.41, "r²SCAN+rVV10": -1.56, "optB88-vdW": -1.47, "RPBE": -0.88}}, "rise_from_the_clean_face_eV": {"rev-vdW-DF2": 0.73, "r²SCAN+rVV10": 0.7, "optB88-vdW": 0.72, "RPBE": 0.92, "range": "0.22 eV, 29% of their mean size (0.03 eV without RPBE)", "signs": "agree"}, "in_rev-vdW-DF2": {"bonded": "O to 3 Mo", "bonded_on_the_clean_face": "O to 3 Mo", "bonds_to_the_slab_Å": {"O1–Mo(s)": [2.1, 2.17, 2.19]}, "own_bonds_Å": {"O1–H2": 0.98}, "bader_charge_e": -0.59, "bader_charges_e": {"O1": -1.17, "H2": 0.58}, "work_function_eV": {"the_layer_alone": 4.63, "with_it": 4.6}, "wavenumbers_cm-1": "351 365 457 648 727 3539", "to_the_nearest_spectators_Å": ["O1–Cl(l) 2.98", "O1–Cl(l) 2.99", "O1–Cl(l) 3.07"], "structure_Å": "O1 0.00 0.00 1.07; H2 -0.17 0.10 2.03; Mo(s) 1.51 1.17 0.00; Mo(s) -0.34 -1.75 -0.17; Mo(s) -1.27 0.95 -0.31; Cl(l) -2.32 1.72 1.80; Cl(l) 2.91 0.01 1.77; Cl(l) 1.06 2.74 1.95"}, "run_times": ["a search for a fragment's layers with the learned potential PET-MAD (80 atoms): 1,005 s on 16 vCPUs (AMD EPYC).", "anneals by molecular dynamics, and relaxations with a learned potential, and not DFT (74 atoms): 76 s on one shared H100.", "relaxations with a learned potential, and not DFT, 2 runs (74 to 76 atoms): 2 s each on one shared H100.", "rev-vdW-DF2 relaxation of a slab in our DFT code, 11 runs (74 to 76 atoms): 46 to 380 s each on 16 vCPUs (AMD EPYC, Intel Xeon).", "rev-vdW-DF2 single point on a slab in our DFT code, with a search for lower electronic states, 3 runs (74 to 76 atoms): 24 to 689 s each on 16 vCPUs (AMD EPYC, Intel Xeon).", "a search for a fragment's poses with the learned potential PET-MAD (66 atoms): 62 s on 16 vCPUs (AMD EPYC).", "a search for a fragment's poses among spectators with the learned potential PET-MAD (76 atoms): 252 s on 16 vCPUs (Intel Xeon).", "r²SCAN+rVV10 single point on a slab in our DFT code, with a search for lower electronic states, 2 runs (74 to 76 atoms): 142 to 410 s each on 16 vCPUs (AMD EPYC).", "optB88-vdW single point on a slab in our DFT code, with a search for lower electronic states, 2 runs (74 to 76 atoms): 40 to 141 s each on 16 vCPUs (AMD EPYC, Intel Xeon).", "RPBE single point on a slab in our DFT code, with a search for lower electronic states, 2 runs (74 to 76 atoms): 28 to 61 s each on 16 vCPUs (AMD EPYC).", "rev-vdW-DF2 force constants of an adsorbate by finite differences in our DFT code (76 atoms): 270 s on 16 vCPUs (AMD EPYC)."]}